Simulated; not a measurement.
{"formula": "C8H7N3O4", "space_group": "P-1", "property": "Bader charges", "method": {"name": "r²SCAN+rVV10, with Bader's analysis of the density", "program": "our DFT code", "known_error": "In our tests on over 100 crystals, our DFT code's and VASP's mean charges of an element differed by 0.01 e in the median, and by about 0.3 e at most, in perchlorates, where our DFT code's match a calculation with all the electrons."}, "notes": ["Sites are numbered by element in the order of the structure's list, and are given only where an element's atoms differ by 0.05 e or more.", "A Bader charge is not an oxidation state: in a salt it's usually smaller, and in an alloy it also counts how the atoms share the space.", "Our own script averages the atoms' charges, and gives any maximum of the density on a bond between two like atoms of a non-metal or metalloid to those atoms.", "The remaining notes are on the crystal's structure and ground state.", "In a crystal of molecules, the gap in r²SCAN+rVV10 was typically 35 to 45% narrower than by G₀W₀ in our tests."], "values": {"mean_charges_e": {"C": 0.78, "H": 0.39, "O": -1.25, "N": -1.33}, "charges_of_unlike_sites_e": {"C1": 1.71, "C2": 0.65, "C3": 1.03, "C4": 0.46, "C5": 0.85, "C6": 0.95, "C7": 0.58, "C8": 0.03, "H1": 0.54, "H2": 0.51, "H3": 0.67, "H4": 0.18, "H5": 0.53, "H6": 0.17, "H7": 0.13, "N1": -1.36, "N2": -1.36, "N3": -1.28}, "mean_basin_volumes_Å3": {"C": 8.0, "H": 3.5, "O": 17.5, "N": 14.8}}, "structure": {"cell": {"a": 5.258, "b": 8.013, "c": 9.974, "alpha": 90.3, "beta": 81.85, "gamma": 77.85}, "sites": [["C", "2i", 0.0085, 0.1552, 0.3231], ["C", "2i", 0.0503, 0.6542, 0.3059], ["C", "2i", 0.173, 0.7076, 0.1775], ["C", "2i", 0.2272, 0.237, 0.1187], ["C", "2i", 0.2749, 0.5265, 0.3222], ["C", "2i", 0.4175, 0.5738, 0.1946], ["C", "2i", 0.4348, 0.0213, 0.25], ["C", "2i", 0.4518, 0.123, 0.1372], ["H", "2i", 0.1557, 0.6583, 0.8066], ["H", "2i", 0.2059, 0.8954, 0.5024], ["H", "2i", 0.2121, 0.3554, 0.5381], ["H", "2i", 0.2123, 0.3203, 0.0335], ["H", "2i", 0.3682, 0.7283, 0.5962], ["H", "2i", 0.3698, 0.8888, 0.9345], ["H", "2i", 0.3984, 0.0774, 0.7329], ["O", "2i", 0.1018, 0.8143, 0.0957], ["O", "2i", 0.1817, 0.2912, 0.6252], ["O", "2i", 0.3347, 0.4135, 0.4064], ["O", "2i", 0.3592, 0.4787, 0.8668], ["N", "2i", 0.0087, 0.2504, 0.2101], ["N", "2i", 0.2038, 0.8192, 0.5848], ["N", "2i", 0.2215, 0.0361, 0.3414]], "relaxed_in": "r²SCAN+rVV10", "starting_structure": "a measured one from the Crystallography Open Database"}, "ground_state": {"method": "r²SCAN+rVV10", "program": "our DFT code", "energy_above_hull_meV_per_atom": 257, "magnetic_order": "none"}, "notes_on_the_results": {"notes": ["The remaining notes are on the crystal's structure and ground state.", "Its volume ends 6% smaller than in the measured structure from which it began. The calculation leaves out thermal and zero-point expansion."]}, "run_times": {"this_property": ["Our DFT code, r²SCAN+rVV10 single point with Bader charges (44 atoms, 105 k-points): 32 s on 16 vCPUs (AMD EPYC)."]}}